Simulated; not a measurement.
{"series": "added F (1 for each (1×1) cell), on bare bcc (100) faces of the class: metal", "what_changes": "the material, and with it the slab's cell and thickness", "about": "These values are gathered from the members' own records, and the series may have further members that aren't given here. A pair of members is compared in the methods that have both. The methods disagree on it if two put it in opposite orders, each by more than any stated margin, and it's otherwise too close to tell if one is within that margin. Signs are counted likewise. A percentage is null where the mean size is within the margin. Agreement between methods doesn't show that they're right.", "quantities": [{"quantity": "the mean energy of 1/2 F₂(g) → F(surface), in eV", "methods_and_checks": ["r²SCAN+rVV10, on the lowest structures that a search on learned potentials and DFT's relaxations found. A mean or a change counts from the starting surface. RPBE and rev-vdW-DF2 are single points on the r²SCAN+rVV10 structures and lattice, and of those only rev-vdW-DF2 has dispersion. The cell keeps the untreated lattice, so a modified layer can be strained. Energies have no zero-point, thermal or spin–orbit terms, and none is a barrier. Against measurements, r²SCAN+rVV10 overbound atoms on metals by a mean 12% of their bonds (28% for halogens), where RPBE erred by 5%, and its shifts of levels were off by 38%. Both missed our marks."], "members": [{"member": "bare Mo(100), at 10.1 per nm²", "note": "The added atoms lie on the surface, and break none of its back bonds. Its own record lists a doubt.", "r²SCAN+rVV10": -4.55, "RPBE": -3.94, "rev-vdW-DF2": -4.29}, {"member": "bare Nb(100), at 9.2 per nm²", "note": "The added atoms lie on the surface, and break none of its back bonds. Its own record lists a doubt.", "r²SCAN+rVV10": -5.07, "RPBE": -4.47, "rev-vdW-DF2": -4.76}, {"member": "bare W(100), at 10.0 per nm²", "note": "The added atoms lie on the surface, and break none of its back bonds. These changes count from a shifted, turned or mirrored copy of the starting surface, which is nearer to this structure. Its own record lists a doubt.", "r²SCAN+rVV10": -4.76, "RPBE": -4.27, "rev-vdW-DF2": -4.48}], "agreement": {"margin": 0.03, "all methods": {"on_each_member's_sign": {"agree": 3, "disagree": 0}, "on_each_pair's_order": {"agree": 3, "disagree": 0}}, "RPBE against r²SCAN+rVV10": {"on_each_member's_sign": {"agree": 3, "disagree": 0}, "on_each_pair's_order": {"agree": 3, "disagree": 0}, "mean_difference": 0.567, "mean_absolute_difference_as_percent_of_the_mean_size": 11.8, "mean_absolute_difference_in_changes_between_members_as_percent_of_their_mean_size": 23.1}, "rev-vdW-DF2 against r²SCAN+rVV10": {"on_each_member's_sign": {"agree": 3, "disagree": 0}, "on_each_pair's_order": {"agree": 3, "disagree": 0}, "mean_difference": 0.283, "mean_absolute_difference_as_percent_of_the_mean_size": 5.9, "mean_absolute_difference_in_changes_between_members_as_percent_of_their_mean_size": 9.6}}}, {"quantity": "the change of the work function, in eV", "methods_and_checks": ["r²SCAN+rVV10, on the lowest structures that a search on learned potentials and DFT's relaxations found. A mean or a change counts from the starting surface. RPBE and rev-vdW-DF2 are single points on the r²SCAN+rVV10 structures and lattice, and of those only rev-vdW-DF2 has dispersion. The cell keeps the untreated lattice, so a modified layer can be strained. Energies have no zero-point, thermal or spin–orbit terms, and none is a barrier. Against measurements, r²SCAN+rVV10 overbound atoms on metals by a mean 12% of their bonds (28% for halogens), where RPBE erred by 5%, and its shifts of levels were off by 38%. Both missed our marks."], "members": [{"member": "bare Mo(100), at 10.1 per nm²", "note": "Its own record lists a doubt.", "r²SCAN+rVV10": 1.73, "RPBE": 1.69, "rev-vdW-DF2": 1.63}, {"member": "bare Nb(100), at 9.2 per nm²", "note": "Its own record lists a doubt.", "r²SCAN+rVV10": 1.64, "RPBE": 1.62, "rev-vdW-DF2": 1.56}, {"member": "bare W(100), at 10.0 per nm²", "note": "Its own record lists a doubt.", "r²SCAN+rVV10": 2.57, "RPBE": 2.43, "rev-vdW-DF2": 2.36}], "agreement": {"margin": 0.03, "all methods": {"on_each_member's_sign": {"agree": 3, "disagree": 0}, "on_each_pair's_order": {"agree": 3, "disagree": 0}}, "RPBE against r²SCAN+rVV10": {"on_each_member's_sign": {"agree": 3, "disagree": 0}, "on_each_pair's_order": {"agree": 3, "disagree": 0}, "mean_difference": -0.0667, "mean_absolute_difference_as_percent_of_the_mean_size": 3.4, "mean_absolute_difference_in_changes_between_members_as_percent_of_their_mean_size": 12.9}, "rev-vdW-DF2 against r²SCAN+rVV10": {"on_each_member's_sign": {"agree": 3, "disagree": 0}, "on_each_pair's_order": {"agree": 3, "disagree": 0}, "mean_difference": -0.13, "mean_absolute_difference_as_percent_of_the_mean_size": 6.6, "mean_absolute_difference_in_changes_between_members_as_percent_of_their_mean_size": 14.0}}}]}